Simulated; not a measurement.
{"material": "amorphous In₅₆Ga₂₉Hf₁₅ oxide", "family": "amorphous oxide semiconductors", "design": {"base": "In", "second": "Ga", "second_percent": 29, "third": "Hf", "third_percent": 15, "fourth": null, "fourth_percent": 0}, "nominal_atomic_percent": {"Ga": 11.26, "Hf": 5.83, "In": 21.75, "O": 61.17}, "method": "One cell of this glass, which learned potentials quenched from the melt and DFT then relaxed. One cell's values scatter about the glass's. Springs kept the hot anions from pairing. So fast a quench leaves more disorder than a real glass has, and the composition may really crystallise or unmix. VASP then calculated the cells in r²SCAN+rVV10 at one k-point, without spin. A cell counts as relaxed if no force is over 0.15 eV/Å. A learned potential proposes how the ions follow a strain or a field, and directions in which it slides are pinned. That can leave one cell's modulus a fifth too high. The moduli are Voigt's averages, an upper bound. Neighbours are counted within 1.32 times the cation's usual distance to its three nearest anions, and their means are over the cations. The mean bond length averages each kind of bond's median. The formation energy is from the elements' crystals and molecules, whose runs had their own cutoff and k-meshes, with no correction. The electrons' responses are plain r²SCAN's. ε∞ is from our DFT code, by perturbation theory on a 3×3×3 mesh, with the cells as VASP had relaxed them. The ions' part of κ is VASP's, with Born charges from a finite field at one k-point. The spectrum is VASP's, of independent electrons on a 3×3×3 mesh, with the empty bands raised by HSE06's shift. Tauc's line is fitted where α is 30,000 to 200,000 per cm, and no gap is given where it ends well below the cells' lowest transitions. The index is at 633 nm, from our DFT code's ε∞, with that spectrum's dispersion.", "check_against_measurements": {"summary": "Against measurements on dense films and bulk glasses of oxides and oxynitrides, this method's mean error, and its root-mean-square error in a change, were: density 1% low and 5% (45 cases); Young's modulus 18% low and 21% (29 cases); index 1% high and 3% (34 cases); dielectric constant κ 3% low and 37% (76 cases); Tauc gap 13% low and 23% (31 cases, and 1 with no value). Over amorphous materials of all sorts, they were 1% high and 2% for 50 bond lengths, and 1% high and 13% for 53 coordination numbers. No formation energy or thermal conductivity was compared. Those cases had ε∞ from VASP's finite field at one k-point, so the index and κ with our DFT code's ε∞ haven't been compared with measurements.", "properties": {"density": {"bar": "met", "least_change_taken_as_resolved": "12%"}, "Young's modulus": {"bar": "missed, with an error in a change of 21% (23% among films), against a bar of 11% and 64% for predicting no change", "least_change_taken_as_resolved": "26%"}, "refractive index": {"bar": "missed, with an error in a change of 4.1% among films, against a bar of 3.5% and 19% for predicting no change", "least_change_taken_as_resolved": "7%"}, "dielectric constant κ": {"bar": "missed, with an error in a change of 37% (45% among films), against a bar of 15% and 90% for predicting no change", "least_change_taken_as_resolved": "57%"}, "mean bond length": {"bar": "missed, with an error in a change of 2.7% among films, against a bar of 2% and 22% for predicting no change", "least_change_taken_as_resolved": "4%"}, "mean coordination number": {"bar": "missed, with an error in a change of 13% (15% among films), against a bar of 10% and 69% for predicting no change", "least_change_taken_as_resolved": "17%"}}}, "atoms_in_the_cell": {"Ga": 12, "Hf": 5, "In": 22, "O": 61}, "density_g_per_cm3": 6.979, "youngs_modulus_gpa": 123.9, "mean_coordination": 5.538, "mean_bond_length_angstrom": 2.092, "formation_energy_ev_per_atom": -2.133, "static_dielectric_constant": 16.89, "refractive_index": 2.106, "bulk_modulus_gpa": 113.097, "shear_modulus_gpa": 47.024, "electronic_dielectric_constant": 4.254, "hse06_gap_between_levels_at_gamma_ev": 2.875, "failures": [], "structure_from_the_learned_potential": {"cubic_cell_side_angstrom": 10.787, "positions_angstrom": {"Ga": [[8.971, 9.288, 9.968], [7.867, 6.654, 9.47], [10.383, 2.884, 9.881], [9.826, 5.508, 0.736], [2.814, 0.162, 6.255], [3.068, 1.804, 1.32], [0.587, 0.017, 8.491], [9.973, 7.536, 7.284], [4.087, 3.443, 9.924], [4.898, 2.194, 6.972], [2.917, 2.827, 4.175], [5.955, 10.173, 6.974]], "Hf": [[9.878, 4.377, 7.217], [3.015, 8.284, 1.85], [7.262, 3.814, 0.98], [1.085, 8.953, 4.544], [6.405, 7.989, 1.474]], "In": [[8.768, 6.137, 4.2], [4.357, 5.19, 2.041], [8.484, 1.191, 7.773], [2.504, 3.778, 7.536], [4.456, 8.123, 4.562], [1.413, 6.199, 10.003], [7.531, 2.511, 4.39], [10.363, 1.071, 5.111], [2.63, 7.296, 6.953], [10.688, 3.104, 2.203], [3.578, 9.715, 9.55], [8.316, 0.728, 1.789], [7.995, 9.418, 4.776], [5.137, 4.756, 5.321], [6.757, 6.95, 6.702], [5.347, 0.411, 2.476], [0.703, 10.593, 0.656], [6.846, 3.928, 8.375], [6.179, 0.629, 10.11], [1.259, 5.6, 4.398], [9.965, 8.275, 2.178], [4.509, 6.562, 9.973]], "O": [[8.131, 5.406, 7.694], [4.198, 0.704, 0.297], [7.143, 0.45, 3.635], [3.637, 2.293, 8.591], [5.968, 5.831, 0.811], [9.422, 1.85, 3.362], [1.291, 1.558, 1.639], [8.354, 5.175, 10.484], [0.365, 4.321, 0.115], [2.121, 5.391, 6.29], [0.677, 8.129, 6.415], [4.996, 4.135, 7.346], [1.485, 0.218, 4.96], [6.631, 9.995, 1.253], [2.95, 2.37, 5.963], [9.315, 4.918, 2.396], [10.644, 7.161, 3.802], [9.147, 2.639, 0.733], [10.318, 0.429, 7.102], [6.742, 3.806, 2.843], [8.667, 8.056, 8.502], [7.618, 10.686, 6.437], [3.133, 4.986, 9.303], [1.154, 9.197, 2.464], [9.967, 9.865, 4.299], [0.421, 1.252, 9.875], [7.952, 7.952, 3.02], [10.723, 7.07, 0.564], [6.123, 8.781, 5.69], [4.705, 8.341, 0.346], [4.582, 6.694, 6.138], [2.959, 9.066, 5.738], [1.248, 3.584, 3.718], [2.434, 7.381, 3.814], [5.907, 3.67, 10.184], [5.471, 9.894, 8.736], [6.974, 5.617, 5.071], [6.157, 6.628, 8.731], [0.562, 3.39, 8.137], [8.98, 2.6, 6.012], [5.001, 7.117, 2.809], [2.908, 6.418, 0.908], [10.737, 6.072, 8.256], [2.335, 10.57, 8.022], [3.669, 4.548, 3.879], [5.74, 2.724, 5.325], [8.164, 0.12, 9.607], [6.408, 1.812, 8.167], [9.528, 10.001, 1.094], [7.953, 7.895, 0.134], [4.154, 9.556, 2.972], [2.882, 7.63, 8.968], [2.343, 9.433, 0.329], [3.787, 1.695, 3.031], [3.553, 3.526, 0.891], [8.664, 7.617, 5.897], [10.176, 5.064, 5.399], [6.65, 1.801, 1.069], [10.786, 9.423, 9.558], [4.622, 0.442, 6.33], [8.887, 3.064, 8.715]]}}, "structure_relaxed_by_dft": {"cubic_cell_side_angstrom": 10.757, "positions_angstrom": {"Ga": [[8.927, 9.267, 9.937], [7.848, 6.631, 9.431], [10.358, 2.87, 9.852], [9.783, 5.504, 0.73], [2.807, 0.182, 6.225], [3.043, 1.776, 1.329], [0.592, 10.752, 8.446], [9.941, 7.543, 7.273], [4.067, 3.396, 9.922], [4.882, 2.182, 6.966], [2.876, 2.784, 4.177], [5.967, 10.146, 6.965]], "Hf": [[9.858, 4.378, 7.197], [3.016, 8.222, 1.842], [7.241, 3.843, 0.994], [1.082, 8.941, 4.524], [6.394, 7.96, 1.482]], "In": [[8.747, 6.116, 4.191], [4.439, 5.101, 2.084], [8.476, 1.213, 7.744], [2.501, 3.773, 7.534], [4.461, 8.106, 4.549], [1.421, 6.187, 9.988], [7.475, 2.553, 4.367], [10.337, 1.117, 5.064], [2.625, 7.294, 6.934], [10.654, 3.1, 2.167], [3.592, 9.672, 9.525], [8.306, 0.733, 1.777], [7.98, 9.411, 4.751], [5.096, 4.758, 5.312], [6.755, 6.937, 6.687], [5.345, 0.412, 2.467], [0.714, 10.54, 0.639], [6.824, 3.94, 8.358], [6.171, 0.652, 10.088], [1.292, 5.568, 4.378], [9.933, 8.265, 2.173], [4.502, 6.508, 9.962]], "O": [[8.129, 5.414, 7.67], [4.189, 0.697, 0.294], [7.127, 0.467, 3.635], [3.62, 2.252, 8.578], [6.011, 5.837, 0.81], [9.358, 1.895, 3.347], [1.262, 1.536, 1.651], [8.341, 5.132, 10.416], [0.374, 4.305, 0.154], [2.114, 5.385, 6.289], [0.674, 8.129, 6.395], [4.969, 4.122, 7.335], [1.48, 0.24, 4.908], [6.634, 9.978, 1.224], [2.91, 2.336, 5.973], [9.152, 4.872, 2.352], [10.621, 7.12, 3.764], [9.117, 2.617, 0.713], [10.314, 0.472, 7.053], [6.536, 3.881, 2.82], [8.579, 8.067, 8.446], [7.628, 10.668, 6.417], [3.108, 4.945, 9.294], [1.167, 9.166, 2.443], [9.945, 9.859, 4.241], [0.442, 1.232, 9.84], [7.915, 7.945, 3.018], [10.705, 7.052, 0.576], [6.123, 8.759, 5.672], [4.7, 8.306, 0.346], [4.581, 6.687, 6.132], [2.95, 9.057, 5.691], [1.189, 3.523, 3.739], [2.432, 7.361, 3.804], [5.889, 3.682, 10.172], [5.489, 9.854, 8.726], [6.973, 5.554, 5.086], [6.13, 6.572, 8.704], [0.562, 3.384, 8.132], [8.933, 2.64, 5.996], [4.992, 7.06, 2.809], [2.928, 6.359, 0.918], [10.7, 6.081, 8.262], [2.346, 10.502, 7.991], [3.588, 4.533, 3.898], [5.684, 2.722, 5.295], [8.154, 0.15, 9.584], [6.393, 1.813, 8.151], [9.504, 9.973, 1.069], [7.957, 7.85, 0.148], [4.195, 9.498, 2.928], [2.886, 7.598, 8.949], [2.341, 9.373, 0.316], [3.76, 1.652, 3.042], [3.539, 3.505, 0.924], [8.653, 7.605, 5.858], [10.169, 5.063, 5.381], [6.631, 1.829, 1.093], [10.745, 9.349, 9.486], [4.627, 0.433, 6.307], [8.862, 3.076, 8.684]]}}, "run_times": ["r²SCAN response to a field in our DFT code, 4 runs (98 to 103 atoms): 29 to 38 s each on one H100."]}